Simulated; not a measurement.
{"formula": "Mn3SiS2F6", "space_group": "C2", "property": "dielectric response", "method": {"name": "r²SCAN+U (U = 1.7 eV on Mn) finite displacements for the vibrations and the Born charges, by forces and Berry phases, and HSE06 perturbation theory for the electronic permittivity, at 0 K, in its magnetic order and averaged over that order's domains", "program": "dft", "known_error": "In our tests of this method on magnetic insulators in which HSE06 gave a value, most of them with a U, the electronic permittivity was typically 5% from the measured one (12 crystals, whose mean errors reached 10%), and the static one typically 7% (15, many measured at room temperature, whose mean errors reached 21%)."}, "notes": ["Perturbation theory here doesn't take r²SCAN with spin, so the electronic permittivity is HSE06's, on the same structure.", "The indices and the reflectance, at normal incidence, hold well below the gap and above the vibrations, and the polarisability is by Clausius and Mossotti's relation. A single permittivity is a mean over directions, and the single index and the reflectance follow from the mean electronic permittivity. The principal indices are listed lowest first, and the birefringence is their spread.", "Tensors have x along a and y in the plane of a and b, and a Born tensor is that of the atom at its site's listed position, with a row for each direction of the field. An element's sites are numbered in the structure's order.", "The listed frequencies are harmonic, at Γ and transverse, with each degenerate set given once. Stability away from Γ wasn't calculated.", "The static permittivity is for a cell that keeps its shape, so it leaves out any part from a piezoelectric strain.", "The remaining notes are on the crystal's structure and ground state.", "In our tests on five chlorides and bromides, the gap in r²SCAN with a U was up to 1.5 eV too narrow. We have tested no fluoride, whose gap may be several eV too narrow.", "r²SCAN+U can choose the wrong magnetic order, or give one to a crystal that really has none."], "caution": "The crystal's structure or ground state is in some doubt; see the notes after the results.", "structure": {"cell": {"a": 12.866, "b": 6.07, "c": 4.383, "beta": 94.44}, "sites": [["Mn", "2a", 0, 0, 0], ["Mn", "4c", 0.2421, 0.1639, 0.7344], ["Si", "2b", 0, 0.514, 0.5], ["S", "4c", 0.1832, 0.0255, 0.218], ["F", "4c", 0.0526, 0.7139, 0.7342], ["F", "4c", 0.0539, 0.3116, 0.7323], ["F", "4c", 0.1078, 0.512, 0.3058]], "relaxed_in": "r²SCAN+U (U = 1.7 eV on Mn)", "starting_structure": "a calculated one from the Open Quantum Materials Database"}, "values": {"static_permittivity": 9.46, "electronic_permittivity": 3.36, "ionic_permittivity": 6.1, "refractive_index": 1.83, "principal_refractive_indices": [1.785, 1.816, 1.893], "birefringence": 0.108, "reflectance_below_the_gap": 0.086, "electronic_polarisability_Å3_per_formula_unit": 17.9, "static_permittivity_tensor": [[9.03, 0, 0.13], [0, 9.8, 0], [0.13, 0, 9.55]], "electronic_permittivity_tensor": [[3.2, 0, 0.07], [0, 3.3, 0], [0.07, 0, 3.57]], "born_charges_e": [{"site": "Mn1", "mean": 2.33, "tensor": [[2.89, 0, 0.29], [0, 2.2, 0], [0.26, 0, 1.91]]}, {"site": "Mn2", "mean": 2.08, "tensor": [[1.82, 0.13, -0.08], [0.18, 2.08, 0.08], [-0.1, 0.15, 2.35]]}, {"site": "Si", "mean": 4.09, "tensor": [[4.3, 0, -0.15], [0, 4.25, 0], [0.2, 0, 3.73]]}, {"site": "S", "mean": -1.63, "tensor": [[-1.41, 0.07, -0.12], [0.1, -1.44, 0.05], [-0.13, 0.06, -2.06]]}, {"site": "F1", "mean": -1.19, "tensor": [[-1.02, -0.05, -0.07], [-0.07, -1.4, -0.47], [-0.1, -0.51, -1.14]]}, {"site": "F2", "mean": -1.26, "tensor": [[-1.25, 0.21, -0.13], [0.2, -1.43, 0.46], [-0.12, 0.47, -1.09]]}, {"site": "F3", "mean": -1.22, "tensor": [[-1.74, -0.14, 0.32], [-0.19, -1.04, 0.07], [0.22, 0.05, -0.88]]}], "infrared_active_frequencies_cm-1": [81, 83, 98, 99, 117, 118, 125, 129, 138, 164, 175, 207, 247, 267, 272, 288, 292, 299, 301, 320, 327, 386, 398, 402, 449, 455, 475, 486, 487, 666, 667, 701, 735], "permittivity_that_each_adds": [0.0, 0.2, 0.11, 0.65, 0.18, 0.16, 0.4, 0.63, 0.47, 0.78, 0.79, 0.01, 0.02, 0.29, 0.15, 0.07, 0.03, 0.17, 0.02, 0.12, 0.27, 0.0, 0.01, 0.0, 0.0, 0.03, 0.01, 0.02, 0.03, 0.16, 0.0, 0.17, 0.17], "other_optical_frequencies_cm-1": [], "highest_polar_longitudinal_frequency_cm-1": 798}, "ground_state": {"method": "r²SCAN+U", "program": "dft", "energy_above_hull_meV_per_atom": 60, "magnetic_order": "ferrimagnetic"}, "notes_on_the_results": {"notes": ["Of the 6.10 that the ions add to the mean permittivity, 0.79 comes from the vibration at 175 cm⁻¹ (kinetic energy 64% F and 34% Mn), 0.78 from that at 164 cm⁻¹ (65% F and 33% Mn) and 0.65 from that at 99 cm⁻¹ (73% F and 25% Mn). The lowest vibration that adds 0.1 or more is at 83 cm⁻¹ (65% Mn, 16% F and 14% S), and adds 0.20. The polar vibrations' mean frequency, weighted by what each adds and taken over inverse squares, is 145 cm⁻¹.", "The lowest optical vibration's kinetic energy is 85% Mn and 11% S, and the highest one's 61% Si and 39% F.", "For comparison, the crystal was relaxed again and calculated wholly in PBEsol, with a U of 3.9 eV on Mn. Its volume there is the same, and its space group is P1. Its gap on the k-mesh is then 2.88 eV. That gives a mean electronic permittivity of 3.66 and a static one of 10.4, with the lowest vibration at 77 cm⁻¹. That relaxation, and any run in PBEsol with phonons or Berry phases, count in this record's times, but not in its values.", "The remaining notes are on the crystal's structure and ground state.", "The crystal's relaxation began in space group P-3m1 with 12 atoms in the primitive cell, and didn't keep that symmetry.", "In rougher runs, whose k-points may differ, another magnetic order lies only 2.9 meV per Mn below the one that is given, and has a gap in r²SCAN+U that is about 0.7 eV wider."]}, "run_times": {"this_property": ["r²SCAN+U finite-difference Γ-point phonons with their ground state (12 atoms, 60 k-points, spin-polarised): 12 min on 16 vCPUs (Intel Xeon).", "r²SCAN+U single point with Berry-phase polarisation, 73 runs (12 atoms, 96 k-points, spin-polarised): 9 to 64 s each on 16 vCPUs, summing to 25 min.", "HSE06 single point (12 atoms, 18 k-points, spin-polarised): 35 s on 16 vCPUs (Intel Xeon).", "HSE06 DFPT permittivity and Born charges with their ground state (12 atoms, 18 k-points, further k-points of its own for the field's response, spin-polarised): 19 min on 16 vCPUs (Intel Xeon).", "PBEsol+U single point, 3 runs (spin-polarised): from 17 s (24 atoms, 40 k-points) to 33 s (24 atoms, 120 k-points) on 16 vCPUs (AMD EPYC), summing to 68 s.", "PBEsol+U relaxation (24 atoms, 40 k-points, spin-polarised, 7 steps): 48 s on 16 vCPUs (AMD EPYC).", "PBEsol+U single point with band energies, 2 runs (12 atoms, 240 k-points, spin-polarised): 17 s (bands at 29 k-points) and 39 s (bands at 185 k-points) on 16 vCPUs (AMD EPYC).", "PBEsol+U DFPT Γ-point phonons, permittivity and Born charges with their ground state (12 atoms, 96 k-points, further k-points of its own for the field's response, spin-polarised): 4.0 min on 16 vCPUs (Intel Xeon).", "Together these used 17 vCPU-hours."]}}